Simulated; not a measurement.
{"formula": "In3GaN4", "space_group": "Cm", "property": "point defect", "of": {"defect": "O on N's site", "site": ["N", "2a", 0.4337, 0, 0.0975]}, "method": {"name": "r²SCAN supercell at one k-point, searched from several starting structures in PBEsol, relaxed in VASP, given its energies by single points in our DFT code, corrected for its size, and set against HSE06's band edges, with VASP's changes of energy in a larger supercell of 144 atoms", "program": "VASP 6.6.1 for the supercells' structures, with our DFT code for their energies, our DFT code for the band edges and the permittivity, and pydefect 0.10.1 for the correction", "known_error": "Twenty donors' levels were 0.15 eV from measured ones on average, but the seven deeper than 0.1 eV were 0.4 off and the worst 1.4; formation energies were 0.5 eV off for Schottky and Frenkel pairs, nearly all in halides, and a like calculation of neutral oxygen vacancies was 0.8 eV off; those tests had no larger supercell. All those tests but the oxygen vacancies' had VASP's energies for the supercells, and not our DFT code's. The cells weren't relaxed again in our DFT code, which would usually change the energies only slightly."}, "notes": ["Only the nearest neighbours are listed, so longer bonds may be left out. An element's sites are numbered in the order in which the structure lists them."], "caution": "Some of these results are doubtful; see the notes after them.", "values": {"host_band_gap_eV": 1.01, "stable_charges": [1, 0], "further_charges_may_be_stable": true, "transition_levels": [{"charges": "+1/0", "above_valence_band_eV": 1.0, "below_conduction_band_eV": 0.01, "kind": "shallow donor"}], "formation_energy_with_fermi_level_at_valence_band_top_eV": {"+1": -1.44, "0": -0.43}, "formation_energy_with_fermi_level_in_mid_gap_eV": -0.93, "growth_for_these_energies": {"chemical_potentials_from_elements_at_0_K_eV": {"O": -3.09, "N": -0.2}, "in_equilibrium_with": ["the phases into which the crystal would decompose, in its place", "elemental In", "solid GaN from the Materials Project", "solid InO from Alexandria"]}}, "structure": {"cell": {"a": 12.681, "b": 3.449, "c": 5.992, "beta": 117.93}, "sites": [["In", "2a", 0, 0, 0], ["In", "2a", 0.2441, 0, 0.9068], ["In", "2a", 0.4888, 0, 0.4893], ["Ga", "2a", 0.7457, 0, 0.4176], ["N", "2a", 0.1947, 0, 0.2137], ["N", "2a", 0.4337, 0, 0.0975], ["N", "2a", 0.6827, 0, 0.6624], ["N", "2a", 0.9213, 0, 0.5933]], "relaxed_in": "r²SCAN", "starting_structure": "an ordered model of a disordered alloy, made by putting other elements into a structure from the Materials Project or the Crystallography Open Database and relaxing it with the learned potential PET-OMat"}, "ground_state": {"method": "r²SCAN", "program": "our DFT code", "energy_above_hull_meV_per_atom": 47, "magnetic_order": "none"}, "notes_on_the_results": {"notes": ["Its formation energy is below zero at every Fermi level, so either the crystal takes up this defect in bulk, or a competing phase that would limit it isn't listed.", "Charges from +1 to −1 were calculated, in a supercell of 72 atoms whose images lie 10.3 Å apart. There, at one mean-value k-point, away from Γ, VASP relaxed 30 defect structures with PBEsol, and then, with r²SCAN, the best at each charge that the defect held. A relaxation stops, often at its first step in the second functional, once it is predicted to gain under 4 meV more in the first or 8 meV in the second, and that gain is counted. One that runs out of steps may have up to 50 meV left. The size correction (after Kumagai and Oba) uses a static permittivity of 11.9 to 13.2 by axis, from our DFT code's perturbation theory with r²SCAN. That functional gives this crystal a direct gap of only 0.33 eV, so the permittivity is a rough one, from a coarse k-mesh that avoids the points of high symmetry. Each of three sites of N had its own search through the charges. The numbers here are for the site N2, on which the defect costs least in r²SCAN, to within 0.05 eV, at a charge of +1. Of the four sites that N has, only three were calculated.", "Aligned by the mean electrostatic potential, HSE06's valence-band top lies 0.49 eV below r²SCAN's, and its conduction-band bottom 0.18 eV above r²SCAN's, whose gap is 0.34 eV with the supercell's settings. Unless it is said below, a deep level stays put while those edges move, so its depth changes by that edge's shift.", "The formation energies and levels are from single points in our DFT code with r²SCAN, at the same k-point, on the structures that VASP relaxed: the perfect cell's and the defect's at a charge of +1. The elements' energies are our DFT code's too, as the chemical potentials are. The structures, the spins, the orbitals that decide which states count, the band masses and the changes in the larger supercell are VASP's. So are r²SCAN's own gap and band edges above. Any other structure's energy is VASP's, plus the two codes' difference at the nearest of those charges.", "With r²SCAN, VASP also relaxed the states that are stable or nearly so in a larger supercell, of 144 atoms whose images lie 13.2 Å apart, and corrected them likewise. That changed their energies by −0.01 eV at +1. The results include those changes, while the structures and any other state's energy are the first cell's. Counting from the valence-band top, the first cell alone gave (+1/0) shallow, under 0.01 eV from the conduction-band bottom by a hydrogen-like model.", "The level (+1/0) is shallow: no deeper state of its electron was found by a search that began in PBEsol, and a hydrogen-like model with a calculated band mass of 0.082 free-electron masses binds it by under 0.01 eV.", "At a charge of +1, it has 4 In at 2.17 Å, where N had 4 In at 2.12 Å.", "By these energies the crystal can't form from N₂ at 1000 K and 1 bar (−1.03 eV for N), so, of the growths that its competing phases allow, the one that needs the least of that gas is taken, whether or not it is the best. These energies put the crystal 47 meV per atom above its competing phases of other formulas, so it is taken as level with them, which narrows the chemical potentials' range or fixes them.", "At a charge of −1 the extra electrons spread widely from each of the search's usual starting structures that settled in PBEsol, whose conduction band lies too low. So four distorted starting structures were relaxed again at a k-point where that band lies 0.84 eV higher. None gave a settled structure with those electrons localised in the gap. A DX centre isn't ruled out.", "The levels on the other sites are only for information, and are from r²SCAN's energies in the first supercell, counted from HSE06's valence-band top. On N4 it costs 0.14 eV more in mid-gap, and has (+1/0) shallow, under 0.01 eV from the conduction-band bottom by a hydrogen-like model. On N1 it costs 0.34 eV more in mid-gap, and has (+1/0) shallow, under 0.01 eV from the conduction-band bottom by a hydrogen-like model.", "The remaining notes are on the crystal's structure and ground state.", "Another structure of this formula, one from the Materials Project in space group P6_3mc, lies 26 meV per atom below the crystal.", "In r²SCAN, a gap as narrow as this crystal's is often half the real one, or less."]}, "run_times": {"this_property": ["Our DFT code, r²SCAN single point, 3 runs: from 6 s (8 atoms, 80 k-points) to 86 s (72 atoms, 1 k-point, charged cell) on 4 vCPUs (Intel Xeon), summing to 2.9 min.", "Our DFT code, HSE06 single point with band energies (8 atoms, 135 k-points, bands at 1 k-point): 65 s on 16 vCPUs (AMD EPYC).", "Our DFT code, r²SCAN single point with band energies (8 atoms, 225 k-points, bands at 4 k-points): 16 s on 4 vCPUs (Intel Xeon).", "Our DFT code, r²SCAN DFPT permittivity and Born charges with their ground state (8 atoms, 80 k-points): 64 s on 16 vCPUs (AMD EPYC).", "Our DFT code, r²SCAN DFPT Γ-point phonons with their ground state (8 atoms, 80 k-points): 5.4 min on 16 vCPUs (AMD EPYC).", "pydefect, finite-size charge corrections, 28 runs: 2 to 4 s each on 4 vCPUs, summing to 64 s.", "Its runs, timed or not, include those on the perfect crystal, and any on an element, but not those behind its hull of competing phases."]}}